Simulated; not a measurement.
{"formula": "Sm3IrO7", "space_group": "Pm", "property": "magnetic ordering temperature, exchange couplings and magnons", "method": {"name": "r²SCAN fit to collinear orders' energies, with a classical Monte Carlo", "program": "Our DFT code and UppASD 6.0.2", "known_error": "On insulators in our tests, it came within a quarter of the measured ordering temperature for 8 of 17, and was mostly too high."}, "notes": ["The couplings are from the energies of collinear orders, with the relaxed crystal held. 12 runs were made, in cells of up to 88 atoms. The k-meshes have 16 to 36 points.", "The Curie–Weiss temperature is much rougher than an ordering temperature, and can have the wrong sign where couplings compete.", "A coupling's neighbours are the number of such pairs that an atom of its first site has, on average.", "With the same couplings, quantum spins S would have mean-field and Curie–Weiss temperatures (S + 1)/S times as large as these classical ones.", "The values leave out spin–orbit coupling.", "The remaining notes are on the crystal's structure and ground state.", "The crystal's structure is within 0.1 Å of space group Amm2.", "Sm is calculated as trivalent, with its 4f electrons held in the core, so their moment and levels are left out. Its PAW file is pslibrary's, regenerated with an added f projector that was set by agreement with VASP.", "Sm's empty 4f level may really lie below the conduction band, and narrow the gap.", "The ground state's values with spin–orbit coupling are our DFT code's without it, plus the changes that VASP finds in r²SCAN, since our DFT code can't add it with our PAW files that hold 4f electrons in the core.", "The magnetic orders were compared without spin–orbit coupling, which is strong on Ir, and can change which is lowest.", "r²SCAN can choose the wrong magnetic order, or give one to a crystal that really has none."], "caution": "Some of these results are doubtful; see the notes after them.", "structure": {"cell": {"a": 6.514, "b": 7.409, "c": 6.598, "beta": 110.17}, "sites": [["Sm", "1a", 0, 0, 0], ["Sm", "1a", 0.4374, 0, 0.5607], ["Sm", "1b", 0.0452, 0.5, 0.1458], ["Sm", "1b", 0.5935, 0.5, 0.6074], ["Sm", "2c", 0.5547, 0.2471, 0.1165], ["Ir", "2c", 0.0136, 0.2517, 0.5728], ["O", "1a", 0.1055, 0, 0.6699], ["O", "1a", 0.3648, 0, 0.1954], ["O", "1a", 0.6261, 0, 0.9198], ["O", "1b", 0.4145, 0.5, 0.239], ["O", "1b", 0.6681, 0.5, 0.9675], ["O", "1b", 0.9176, 0.5, 0.4743], ["O", "2c", 0.0591, 0.291, 0.8787], ["O", "2c", 0.3123, 0.2933, 0.6073], ["O", "2c", 0.7005, 0.2108, 0.5148], ["O", "2c", 0.9462, 0.2124, 0.2545]], "relaxed_in": "r²SCAN", "starting_structure": "a calculated one from the Materials Project"}, "values": {"neel_temperature_without_4f_moments_K": null, "mean_field_temperature_without_4f_moments_K": null, "curie_weiss_temperature_without_4f_moments_K": -69, "model_keeps_the_order": true, "magnon_bandwidth_meV": null, "mean_spins_with_what_they_induce_μB": {"Ir": 2.0}, "chief_couplings": [{"pair": "Ir–Ir", "distance_Å": 3.68, "neighbours": 1, "spins": "opposed", "J_meV": -5.5}, {"pair": "Ir–Ir", "distance_Å": 3.73, "neighbours": 1, "spins": "opposed", "J_meV": -9.1}, {"pair": "Ir–Ir", "distance_Å": 7.41, "neighbours": 2, "spins": "parallel", "J_meV": -1.6}]}, "ground_state": {"method": "r²SCAN", "program": "our DFT code", "energy_above_hull_meV_per_atom": 2, "magnetic_order_without_4f_moments": "antiferromagnetic"}, "notes_on_the_results": {"notes": ["These values belong to the calculated collinear order, which may well not be the real one, and another order would have others. With no atom moved, an order that alternates from cell to cell lies 2.2 meV per Ir lower than the order that the search found.", "They are fitted to E = −Σ J e·e over pairs of unit vectors, so a positive J favours parallel spins. There are 6 couplings, out to 7.5 Å, which take in those of longer bonds. Of the couplings, 3 are too small to tell from none, and taken as none. The fit misses the energies by 0.94 meV per spin, where those energies span 16 meV per spin. So large a misfit could hide weak couplings that matter, so the results are rough. The 4f spins of Sm are left out, since those electrons are held in the core. So these results are for the other spins alone. In the real crystal the 4f spins couple to those, which can change the order, its temperature and its magnons, most where the other spins' own couplings are weak.", "All of one atom's couplings add up to: Ir +11.5 meV. In such a sum each counts as positive where it favours this order. In the model, parallel spins lie 15 meV per spin above this order, with the structure held.", "In the model this order is stable against every small turn, so no spiral, canting or other order lies lower.", "In a classical Monte Carlo (UppASD) it is disordered even at a twenty-fifth of the 45 K of mean field, so no ordering temperature or magnons are given. Its couplings of over a twentieth of the strongest join the spins only into chains.", "The remaining notes are on the crystal's structure and ground state.", "The crystal's relaxation began in space group Cmcm with 22 atoms in the primitive cell, and didn't keep that symmetry.", "The pattern of the opposed spins is in doubt, since the order that was lowest in rougher runs seems to lack a change of structure by which the ground state gained.", "The ground state's band edges weren't searched for again with spin–orbit coupling, so its gap with that may be too wide.", "Without a U, the gap in r²SCAN of a compound with moments on an open d shell can be several times too narrow.", "By the formula's charges, its Ir has four 5d electrons, and in an octahedron spin–orbit coupling usually leaves such an ion with no moment (J = 0). So the real crystal may well have no moments on Ir, and no order of them. In our tests K₂OsBr₆ and Ba₂YIrO₆ kept their moments even with the coupling, though both are really non-magnetic (Warzanowski et al., doi:10.1103/PhysRevB.108.125120, 2023; and Hammerath et al., arXiv:1707.06027, 2017)."]}, "run_times": {"this_property": ["Our DFT code, r²SCAN single point, 12 runs (spin-polarised): from 39 s (44 atoms, 36 k-points) to 96 s (88 atoms, 18 k-points) on 16 vCPUs (AMD EPYC), summing to 13 min.", "UppASD, classical Heisenberg Monte Carlo temperature scan with the model's ground state and spin waves (4 spins and 8 couplings per cell, supercells of some thousands of spins): 5 s on 16 vCPUs (Intel Xeon).", "Together these used 3.5 vCPU-hours."]}}